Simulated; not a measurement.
{"formula": "Nd3InS6", "space_group": "Pnnm", "property": "relaxed structure and formation energy", "method": {"name": "r²SCAN", "program": "our DFT code", "known_error": "On compounds of trivalent lanthanides with 4f in the core in our tests, it missed measured volumes by 1.5% and five formation enthalpies by 0.1 eV per atom on average. Its competing phases and elements may have used any of our builds. Put on one zero, their energies agreed within 0.13 meV per atom in nine of ten, but about one magnetic run in fifty ended in another state."}, "notes": ["A learned potential took the relaxation's first steps, and DFT finished it. No distortion of lower symmetry was looked for, except any that an order of spins or orbitals brings, so the crystal may be unstable against one.", "The hull is built from a list of measured and predicted phases of these elements, in the same method. Most of those were relaxed by a learned potential and then loosely by DFT, which in a few left the potential's cell as it was.", "A label such as Nd1 counts that element's sites, in the structure's order.", "Nd is calculated as trivalent, with its 4f electrons held in the core, so their moment and levels are left out. Its PAW file is pslibrary's, regenerated with an added f projector that was set by agreement with VASP.", "Holding 4f in the core leaves false steps in formation energy from one lanthanide to the next. The energy above the hull mostly cancels these steps. A frozen 4f shell overstates the lanthanides' contraction. In our r²SCAN tests against measured cells, insulators' volumes were typically 2% too large with Pr or Nd and 1 to 2% too small with Dy to Tm, against 0.5% too large with Y, La or Lu.", "The gap in r²SCAN is typically 20 to 30% too narrow, by our tests."], "caution": "Some of these results are doubtful; see the notes after them.", "values": {"formation_energy_eV_per_atom": -2.001, "energy_above_hull_meV_per_atom": 0, "band_gap_eV": 1.26, "gap_is_direct": true, "least_direct_gap_eV": 1.26, "density_g_per_cm3": 5.32, "volume_Å3_per_atom": 23.1, "magnetic_order_without_4f_moments": "none", "dimensions_of_bonding": 3, "is_polar": false, "nearest_neighbours_Å": {"In–S": 2.46, "Nd–S": 2.82}, "neighbours": {"Nd1": "8 S at 2.86 to 3.21 Å", "Nd2": "7 S at 2.82 to 2.99 Å", "Nd3": "8 S at 2.88 to 3.00 Å", "In1 and In2": "6 S at 2.46 to 2.74 Å", "S1 and S3": "5 Nd at 2.83 to 3.11 Å", "S2": "1 In at 2.46 Å and 3 Nd (1 at 2.82 and 2 at 2.88 Å)", "S4": "1 In at 2.62 Å and 4 Nd (2 at 2.91 and 2 at 3.02 Å)", "S5 and S6": "2 In at 2.64 to 2.74 Å and 3 Nd at 2.94 to 3.21 Å"}, "shortest_distances_of_other_pairs_Å": {"Nd–In": 3.86, "Nd–Nd": 3.87, "In–In": 3.97}, "lowest_mixture_of_other_formulas": [{"formula": "Nd2S3", "space_group": "Pnma", "share_of_atoms": 0.75, "formation_energy_eV_per_atom": -2.39, "structure_is_from": "the Materials Project"}, {"formula": "In2S3", "space_group": "I4_1/amd", "share_of_atoms": 0.25, "formation_energy_eV_per_atom": -0.767, "structure_is_from": "the Materials Project"}], "energy_above_that_mixture_meV_per_atom": -17}, "structure": {"cell": {"a": 13.865, "b": 16.782, "c": 3.971}, "sites": [["Nd", "4g", 0.2476, 0.1055, 0], ["Nd", "4g", 0.3116, 0.8539, 0], ["Nd", "4g", 0.4591, 0.2777, 0], ["In", "2a", 0, 0, 0], ["In", "2c", 0, 0.5, 0], ["S", "4g", 0.1107, 0.2522, 0], ["S", "4g", 0.1125, 0.8869, 0], ["S", "4g", 0.182, 0.7138, 0], ["S", "4g", 0.1878, 0.4806, 0], ["S", "4g", 0.4065, 0.5823, 0], ["S", "4g", 0.4791, 0.1025, 0]], "relaxed_in": "r²SCAN", "before_relaxation": {"source": "a calculated one from the Materials Project", "space_group": "P2_12_12", "cell": {"a": 13.815, "b": 16.826, "c": 3.997}, "sites": [["Nd", "4c", 0.0364, 0.222, 0.2465], ["Nd", "4c", 0.1917, 0.6434, 0.2465], ["Nd", "4c", 0.2481, 0.3911, 0.2401], ["In", "2a", 0, 0, 0.9015], ["In", "2b", 0, 0.5, 0.7453], ["S", "4c", 0.0201, 0.3975, 0.2454], ["S", "4c", 0.1017, 0.9111, 0.2644], ["S", "4c", 0.1066, 0.1102, 0.7478], ["S", "4c", 0.1143, 0.7441, 0.7476], ["S", "4c", 0.1778, 0.2828, 0.7429], ["S", "4c", 0.1883, 0.518, 0.7451]]}}, "notes_on_the_results": {"notes": ["The crystal's relaxation moved far from the starting structure.", "The crystal's relaxation began in space group P2_12_12 with 40 atoms in the primitive cell, and ended within 0.03 Å of the higher symmetry of space group Pnnm.", "Through its 8 S, Nd1 shares faces with 3 Nd, edges with 5 Nd and 3 In, and corners with 5 Nd and 2 In. Through its 7 S, Nd2 shares a face with 1 Nd, edges with 7 Nd and 2 In, and corners with 5 Nd and 1 In. Through its 8 S, Nd3 shares faces with 4 Nd, edges with 4 Nd and 2 In, and corners with 4 Nd and 2 In. Through its 6 S, In1 shares edges with 6 Nd and 2 In, and corners with 6 Nd. Through its 6 S, In2 shares edges with 8 Nd and 2 In, and corners with 4 Nd.", "The formation energy is relative to double hcp Nd, tetragonal In and orthorhombic S₈.", "Another structure of this formula, one from the Materials Project in space group P2_12_12, lies 1 meV per atom above the crystal, which counts as a tie, and has nearly the same volume.", "The relaxed crystal is itself among the listed phases, one built by analogy with a form of Sm₃InS₆.", "No moments survive from a start with parallel spins.", "The band gap is direct, at Γ."]}, "run_times": {"relaxation_and_ground_state": ["The learned potential PET-OMat, first guess at the structure, which DFT may not use (40 atoms): 11 s on 4 vCPUs (AMD EPYC).", "Our DFT code, r²SCAN single point (40 atoms, 12 k-points, spin-polarised): 22 s on 16 vCPUs (AMD EPYC).", "Our DFT code, r²SCAN relaxation, 3 runs (40 atoms): from 29 s (12 k-points, 4 steps) to 36 s (60 k-points, 2 steps) on 16 vCPUs (AMD EPYC), summing to 98 s.", "Our DFT code, r²SCAN single point with band energies, 3 runs (40 atoms, 12 k-points): from 16 s (bands at 8 k-points) to 35 s (bands at 34 k-points) on 16 vCPUs (AMD EPYC), summing to 74 s.", "Together these used 52 vCPU-minutes."]}}